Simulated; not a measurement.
{"material": "AlN with B on 8.33% of the cation sites, with the dopants in quasi-random arrangement 2, stress-free", "series": ["AlN with 4 B on cation sites, in a cell of 48 formula units, stress-free: the dopants' arrangement changes", "AlN with 4 X on cation sites, in a cell of 48 formula units, with the dopants in quasi-random arrangement 2, stress-free: the element X changes", "AlN with n B on cation sites, in a cell of 48 formula units, with the dopants in quasi-random arrangement 2, stress-free: the number n changes"], "method": "Plane-wave PAW DFT in our DFT code, with static nuclei, in a neutral periodic cell of 48 formula units, Al44B4N48. Structures were searched with the learned potential PET-MAD, which also proposed the steps, and relaxed on r²SCAN+rVV10's forces at the k-point (¼, ¼, ¼). Values in r²SCAN, PBEsol and LDA are each relaxed again in that functional, on its own lattice, and HSE06's are single points on the r²SCAN+rVV10 structures. Energies, gaps and charges are taken on four k-points that include Γ, after a search for lower electronic states, which also tries spin in the main method, and in the others if the gap is narrow. A gap is between the last filled and the first empty level there, a defect's included. The smooth cutoff is centred at 570 eV, or 510 eV in HSE06. The cell's size and c/a are free, and it keeps its hexagonal shape. The cations are in one fixed quasi-random arrangement. Coordinations are Hoppe's effective ones, with their weighted bond lengths. The dopants' and vacancies' sites aren't searched again in the reversed state, so it can differ in energy. Uniform reversal is a climbing elastic band on which the columns of atoms along c are held in step. The atoms are otherwise free. A barrier is its top over the starting state. That top wasn't tested for a second unstable direction, so a lower way may lie beside it. The polarisation is half the charge that a reversal moves along c, by Berry phases. Those phases, and the images' and the reversed state's energies, are at (¼, ¼, ¼). The steepest slope is the field along c at which the band's own path would run downhill throughout. Nothing is relaxed in a field, so it only estimates the intrinsic coercive field. Real films switch by nuclei and moving walls, at lower fields. The free path holds no atoms, and its barrier depends on the cell's size. It was searched with PET-MAD, on which its way between the saddles rests. The other methods have only the saddle that is highest in the main one.", "known_errors": ["The checks against measurements give mean differences, for r²SCAN+rVV10 unless another method is named. Our marks were set beforehand. A value's is in brackets, and changes between compositions or stresses have to be within 50% of their size, with 80% going the right way.", "The polarisation, against the remanent one of AlScN, AlBN, AlYN, AlGdN, GaScN and ZnMgO films: 7% off on 15 values (mark 10%); the changes are 37% off; 6 of 6 go the right way. This met our marks.", "The steepest slope of a uniform reversal's energy against its polarisation, in stress-free cells, against alloy films' coercive fields: 4.0 times as large on 9 values (mark 50%). This missed our marks. In clamped AlScN it's 6 times. Films switch by nuclei and moving walls.", "That slope's relative changes, against those of coercive fields: the changes are 39% off; 12 of 14 go the right way. This met our marks.", "Barriers have no measured values. Other dopants weren't checked, nor the effects of vacancies.", "VASP's r²SCAN+rVV10 differs by 1% on 6 barriers (of 228 meV per formula unit on average).", "In undoped crystals, on 24 barriers (of 409 meV per formula unit on average), the differences from the RPA are 3% for r²SCAN+rVV10, 4% for r²SCAN, 8% for PBEsol, 4% for LDA and 2% for HSE06.", "The free path is searched twice, the second time harder, and the lower sound one is kept. ", "Our DFT code warns that the Berry phases' mesh is coarse, but 2×2×4 k-points changed 7 polarisations by 0.2% at most.", "Another quasi-random arrangement of the dopants changed 12 uniform barriers by 4% on average, and 19 meV per formula unit at most."], "starting_state": {"r²SCAN+rVV10": {"a_A": 3.062, "c_A": 4.906, "c_over_a": 1.602, "mean_u": 0.3813, "least_and_most_buckling_of_a_column_A": [0.53, 0.71], "volume_per_cation_site_A3": 19.91, "by_element": {"Al": {"coordination": 4.0, "bond_A": 1.882, "bader_charge_e": 2.5}, "B": {"coordination": 3.9, "bond_A": 1.662, "bader_charge_e": 2.18}, "N": {"coordination": 3.8, "bond_A": 1.851, "bader_charge_e": -2.47}}}, "gap_eV": {"r²SCAN+rVV10": 4.96, "HSE06": 5.72}}, "uniform_reversal": {"by the layered hexagonal structure": {"motion": "Each buckled layer flattens, and buckles the other way.", "barrier_meV_per_formula_unit": {"r²SCAN+rVV10": 282.4, "r²SCAN": 289.5, "PBEsol": 253.9, "LDA": 255.9, "HSE06": 282.7}, "polarisation_uC_per_cm2": {"r²SCAN+rVV10": 139.1, "r²SCAN": 138.8, "PBEsol": 138.0, "LDA": 140.2}, "steepest_slope_as_a_field_there_and_back_MV_per_cm": {"r²SCAN+rVV10": [33.8, 33.6], "r²SCAN": [34.4, 34.5], "PBEsol": [30.5, 30.4], "LDA": [31.4, 31.2]}, "reversed_state's_energy_meV_per_formula_unit": {"r²SCAN+rVV10": 1.2, "r²SCAN": 1.2, "PBEsol": 1.2, "LDA": 1.2}, "r²SCAN+rVV10": {"anions'_mean_travel_against_the_cations_A": 1.164, "effective_charge_of_an_anion_over_that_travel_e": -2.97, "images": {"charge_switched_uC_per_cm2": [0.0, 8.1, 19.2, 35.8, 60.0, 94.7, 137.4, 183.1, 217.8, 242.9, 259.2, 270.2, 278.2], "energy_meV_per_formula_unit": [0.0, 18.4, 63.5, 130.4, 204.2, 263.1, 282.7, 261.9, 205.0, 129.4, 64.0, 19.4, 1.2], "largest_force_left_eV_per_A": 0.08}}, "top": {"r²SCAN+rVV10": {"a_A": 3.204, "c_A": 4.278, "c_over_a": 1.335, "mean_u": 0.4986, "least_and_most_buckling_of_a_column_A": [0.0, 0.01], "volume_per_cation_site_A3": 19.01, "by_element": {"Al": {"coordination": 4.3, "bond_A": 1.919, "bader_charge_e": 2.52}, "B": {"coordination": 2.9, "bond_A": 1.564, "bader_charge_e": 2.24}, "N": {"coordination": 3.7, "bond_A": 1.85, "bader_charge_e": -2.5}}}, "gap_eV": {"r²SCAN+rVV10": 3.62, "HSE06": 4.35}}}}, "lowest_free_path_found": {"search": "PET-MAD relaxed 10 paths, towards 1 reversed state. The one that was kept, by its r²SCAN+rVV10 top, began as the route by the layered hexagonal structure, taken by single columns. It has 23 high summits in PET-MAD, of which r²SCAN+rVV10 refined 1.", "barrier_meV_per_formula_unit": {"r²SCAN+rVV10": 83.9, "r²SCAN": 80.5, "PBEsol": 81.7, "LDA": 85.1, "HSE06": 80.8}, "r²SCAN+rVV10": {"barrier_eV_per_cell": 4.03, "barrier_over_the_lowest_uniform_one": 0.3, "columns_at_the_top": {"under a fifth of the way": 7, "on their way": 1, "over four fifths of the way": 16}}, "top": {"r²SCAN+rVV10": {"a_A": 3.071, "c_A": 4.969, "c_over_a": 1.618, "mean_u": 0.5445, "least_and_most_buckling_of_a_column_A": [-0.73, 0.73], "volume_per_cation_site_A3": 20.29, "by_element": {"Al": {"coordination": 3.9, "bond_A": 1.878, "bader_charge_e": 2.5}, "B": {"coordination": 3.9, "bond_A": 1.653, "bader_charge_e": 2.2}, "N": {"coordination": 3.8, "bond_A": 1.846, "bader_charge_e": -2.48}}}, "gap_eV": {"r²SCAN+rVV10": 4.54, "HSE06": 5.28}}}, "changes": {"from": "AlN with B on 8.33% of the cation sites, stress-free", "the barrier to uniform reversal by the layered hexagonal structure, in meV per formula unit": {"r²SCAN+rVV10": 11.2, "r²SCAN": 11.4, "PBEsol": 10.2, "LDA": 10.0, "HSE06": 11.5, "methods_agree_on_the_sign": "yes"}, "the barrier on the lowest free path found, in meV per formula unit": {"r²SCAN+rVV10": -1.1, "r²SCAN": -0.7, "PBEsol": -1.8, "LDA": -1.9, "HSE06": -1.1, "methods_agree_on_the_sign": "too close to tell"}, "the polarisation that reverses by the layered hexagonal structure, in μC/cm²": {"r²SCAN+rVV10": 0.2, "r²SCAN": 0.2, "PBEsol": 0.3, "LDA": 0.3, "methods_agree_on_the_sign": "too close to tell"}}, "r²SCAN+rVV10_structure_at_the_top_by_the_layered_hexagonal_structure": {"cell_A": [[9.611, 0.0, 0.0], [0.0, 11.098, 0.0], [0.0, 0.0, 8.556]], "fractional_positions": {"Al": "0.0011 0.0013 0.9695; 0.1751 0.2567 0.9680; 0.0027 0.1688 0.2171; 0.1805 0.4198 0.2217; 0.0003 0.0003 0.4716; 0.1679 0.2516 0.4727; 0.9954 0.1679 0.7240; 0.1710 0.4214 0.7178; 0.0046 0.5004 0.9730; 0.1746 0.7433 0.9707; 0.9987 0.6660 0.2138; 0.1689 0.9144 0.2164; 0.9987 0.4983 0.4678; 0.1667 0.7472 0.4691; 0.9969 0.6658 0.7264; 0.1672 0.9142 0.7246; 0.3368 0.9932 0.9708; 0.5000 0.2590 0.9730; 0.3376 0.1737 0.2167; 0.3335 0.0016 0.4706; 0.5051 0.2517 0.4721; 0.3427 0.1653 0.7257; 0.4995 0.4157 0.7187; 0.3423 0.6578 0.2252; 0.4990 0.9114 0.2250; 0.3399 0.4970 0.4752; 0.4985 0.7503 0.4695; 0.3376 0.6651 0.7130; 0.5019 0.9176 0.7160; 0.6599 0.9993 0.9785; 0.8262 0.2476 0.9774; 0.6631 0.1726 0.2187; 0.8262 0.4164 0.2146; 0.6652 0.0052 0.4631; 0.8294 0.2483 0.4646; 0.8266 0.4119 0.7283; 0.6493 0.5039 0.9671; 0.8236 0.7521 0.9694; 0.6574 0.6625 0.2260; 0.8311 0.9163 0.2172; 0.6647 0.4965 0.4777; 0.8320 0.7501 0.4710; 0.6619 0.6690 0.7152; 0.8289 0.9246 0.7237", "B": "0.4965 0.4184 0.2266; 0.3453 0.5022 0.9627; 0.5011 0.7410 0.9711; 0.6641 0.1664 0.7247", "N": "0.0003 0.0003 0.2185; 0.1686 0.2524 0.2134; 0.0003 0.1686 0.4752; 0.1662 0.4173 0.4642; 0.0013 0.0001 0.7212; 0.1707 0.2532 0.7259; 0.0014 0.1723 0.9645; 0.1975 0.4373 0.9746; 0.0010 0.4978 0.2137; 0.1712 0.7435 0.2121; 0.9983 0.6661 0.4711; 0.1673 0.9150 0.4675; 0.9977 0.4946 0.7257; 0.1684 0.7466 0.7262; 0.9960 0.6680 0.9678; 0.1672 0.9134 0.9720; 0.3368 0.0031 0.2165; 0.4962 0.2798 0.2177; 0.3363 0.1692 0.4714; 0.5050 0.4126 0.4955; 0.3335 0.9990 0.7235; 0.5262 0.2366 0.7255; 0.3394 0.1649 0.9697; 0.4745 0.4274 0.9465; 0.3624 0.4881 0.2365; 0.4983 0.7493 0.2401; 0.3301 0.6650 0.4664; 0.5011 0.9210 0.4726; 0.3327 0.5018 0.7005; 0.4998 0.7520 0.6988; 0.3575 0.6544 0.9710; 0.4974 0.8857 0.9670; 0.6625 0.9975 0.2155; 0.8373 0.2509 0.2182; 0.6647 0.1677 0.4448; 0.8317 0.4155 0.4697; 0.6635 0.0253 0.7249; 0.8063 0.2369 0.7225; 0.6589 0.1674 0.9963; 0.8268 0.4185 0.9721; 0.6400 0.4880 0.2145; 0.8286 0.7468 0.2153; 0.6692 0.6620 0.4673; 0.8307 0.9182 0.4715; 0.6674 0.5035 0.7285; 0.8284 0.7538 0.7237; 0.6407 0.6767 0.9726; 0.8306 0.9201 0.9680"}}, "run_times": ["one route's r²SCAN+rVV10 relaxations and elastic bands in our DFT code, with starts and steps from PET-MAD (96 atoms): 309 s on 16 vCPUs (AMD EPYC).", "a search for paths with PET-MAD, and its r²SCAN+rVV10 saddles in our DFT code, 2 runs (96 atoms): 2,000 to 5,532 s each on 16 vCPUs (Intel Xeon, Intel Xeon 6975P-C).", "r²SCAN+rVV10 single points in our DFT code, with a search for lower electronic states and Bader charges (96 atoms): 157 s on 16 vCPUs (AMD EPYC).", "the phases, bands and saddle relaxed again in r²SCAN, in our DFT code, with steps from PET-MAD (96 atoms): 641 s on 8 vCPUs (AMD EPYC).", "r²SCAN single points in our DFT code, with a search for lower electronic states (96 atoms): 41 s on 16 vCPUs (AMD EPYC).", "the phases, bands and saddle relaxed again in PBEsol, in our DFT code, with steps from PET-MAD (96 atoms): 864 s on 8 vCPUs (AMD EPYC).", "PBEsol single points in our DFT code, with a search for lower electronic states (96 atoms): 33 s on 16 vCPUs (AMD EPYC).", "the phases, bands and saddle relaxed again in LDA, in our DFT code, with steps from PET-MAD (96 atoms): 483 s on 8 vCPUs (AMD EPYC).", "LDA single points in our DFT code, with a search for lower electronic states (96 atoms): 21 s on 16 vCPUs (AMD EPYC).", "HSE06 single points in our DFT code, with a search for lower electronic states (96 atoms): 1,398 s on 16 vCPUs (Intel Xeon).", "r²SCAN+rVV10 single points in our DFT code, with a search for lower electronic states and Berry phases (96 atoms): 54 s on 16 vCPUs (AMD EPYC).", "r²SCAN single points in our DFT code, with a search for lower electronic states and Berry phases (96 atoms): 67 s on 16 vCPUs (AMD EPYC).", "PBEsol single points in our DFT code, with a search for lower electronic states and Berry phases (96 atoms): 149 s on 16 vCPUs (AMD EPYC).", "LDA single points in our DFT code, with a search for lower electronic states and Berry phases (96 atoms): 48 s on 16 vCPUs (AMD EPYC)."]}